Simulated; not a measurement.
{"formula": "La4ZnIn2", "space_group": "R-3m", "property": "altermagnetism and spin splitting", "method": {"name": "r²SCAN", "program": "dft", "known_error": "Its classing of a given order agreed with a second analysis for all 137 antiferromagnets in our tests, so it is as sure as the calculated order and structure."}, "caution": "The crystal's structure or ground state is in some doubt; see the notes after the results.", "structure": {"cell": {"a": 5.478, "c": 26.758}, "sites": [["La", "6c", 0, 0, 0.1245], ["La", "6c", 0, 0, 0.3753], ["Zn", "3a", 0, 0, 0], ["In", "6c", 0, 0, 0.2498]], "relaxed_in": "r²SCAN", "starting_structure": "a calculated one from the Alexandria database"}, "values": {"is_altermagnet": false, "largest_spin_moment_within_a_sphere_μB": 0.18}, "ground_state": {"method": "r²SCAN", "program": "dft", "energy_above_hull_meV_per_atom": 97, "magnetic_order": "antiferromagnetic", "kind_of_order_is_decided_in_this_method": false}, "notes_on_the_results": {"notes": ["In the calculated order, spins are parallel out to 3.86 Å, and opposed in all of the La1–La1 pairs at 3.88 Å and in half of the La1–La2 pairs at 5.47 Å. An element's sites are numbered as they come in the structure. The real crystal's pattern can be another.", "It isn't an altermagnet, since a translation takes one spin's atoms to the other's, which makes the two spins' bands the same at every k-point. None of the orders that were searched is one.", "The remaining notes are on the crystal's structure and ground state.", "The magnetic order is undecided, since the lowest states are too close to rank with confidence. DFT often gives a metal weak moments that the real one lacks, so this one's may not be real."]}}